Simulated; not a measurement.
{"material": "P6₃/mmc Ti₂AlN(0001) on P6/mmm YSi₂(11-20)", "family": "joints between two conductors", "design": {"substrate": "YSi2 P6/mmm", "film": "Ti2AlN", "fit": 1}, "method": "One abrupt interface between two stoichiometric slabs in vacuum, at 0 K, with the film strained to the substrate. Indices are on the axes of each space group's standard setting. Each crystal was relaxed beforehand in r²SCAN+rVV10 in VASP. The learned potential PET-MAD ranked its faces and endings, and with D3 chose the arrangement, and but for magnetic metals and some other magnets set the film's thinning and inner displacements and each slab's far face, which DFT holds as they are. r²SCAN+rVV10 in our DFT code (PAW, 480 eV, dipole correction) relaxed up to 6 Å on each side of the interface, and the same atoms of each slab alone, for up to three pairs of endings. The values are those of the pair with the highest work of separation less the cost of its two cuts, which is the potential's less what the bare slabs gain in DFT.", "check_against_measurements": {"summary": "The works were compared with published values for 30 pairs. The 6 pairs of solid elements, whose values rest on estimated surface energies, were 0.27 J/m² off (root mean square), but the 24 of a metal on a carbide, nitride or boride, mostly measured as liquid drops and then raised by 28% (the median by which the solid metals' calculated surface energies exceed their liquids' measured surface tensions), were 1.3 J/m² too high on average, and their differences hardly beat predicting none (1.15 against 1.26 J/m²). The work functions of 41 faces, nearly all of elements, were 0.31 eV off, and 0.11 eV too low on average. Works between other compounds, and the distance, are unchecked. About a fifth of the library was added after this comparison: most of its magnets, ordered alloys and semimetals, every crystal of over 24 atoms, and those with Pr, Nd or a noble gas.", "properties": {"work of separation": {"bar": "missed, with an error in a change of 1.18 J/m², against a bar of 0.45 and 1.44 for predicting no change", "least_change_taken_as_resolved": "1.45 J/m²"}, "contact potential": {"bar": "missed, with an error in a change of 0.41 eV, against a bar of 0.30 and 0.82 for predicting no change", "least_change_taken_as_resolved": "0.45 eV"}}}, "warnings": ["Nothing tests how far the two crystals would react in time, or whether this interface could be grown. Other faces, endings or oxygen contents can give very different values."], "substrate": {"formula": "YSi2", "space_group": "P6/mmm", "lattice_lengths_A": [4.067, 4.067, 3.975], "face": "(11-20)", "cells_in_the_ending": 1, "outer_planes_before_relaxing": "YSi₂, YSi₂ at 2.0 Å", "on_the_relaxed_bare_face": "each element's outermost atom lies at a depth of 0.0 Å for Si and 0.3 Å for Y", "bare_work_function_eV": 3.81}, "film": {"formula": "Ti2AlN", "space_group": "P6_3/mmc", "lattice_lengths_A": [2.975, 2.975, 13.605], "face": "(0001)", "cells_in_the_ending": 1, "outer_planes_before_relaxing": "Ti, N at 1.2 Å, Ti at 2.3 Å", "on_the_relaxed_bare_face": "each element's outermost atom lies at a depth of 0.0 Å for Ti, 1.1 Å for N and 4.5 Å for Al", "note": "The lattice lengths are the unstrained crystal's, and the bare levels the strained film's.", "bare_work_function_eV": 4.91}, "fit": "7 cells of Ti₂AlN(0001) on 2 of YSi₂(11-20), with [1-540] along [0001], in 56.0 Å² and 92 atoms; the film is strained by +3.3% and +1.0% in the plane and −1.0% along its normal", "values": {"work_of_separation_J_per_m2": 3.25, "shortest_distance_across_A": 2.49, "contact_potential_eV": 1.11}, "standard_errors": {}, "definitions": {"work_of_separation_J_per_m2": "The energy to part the interface into two relaxed slabs, with the film still strained.", "shortest_distance_across_A": "The shortest distance between an atom of the substrate and one of the film.", "contact_potential_eV": "The film's work function less the substrate's, on the bare faces that join."}, "search": ["the learned potential PET-MAD, with D3's dispersion, relaxed 32 placings of 2 pairs of endings, and has a work of separation of 3.69 J/m² for this one", "YSi₂ ends, before relaxing and in one cell of its face, in YSi₂, YSi₂ at 2.0 Å", "Ti₂AlN ends, before relaxing and in one cell of its face, in Ti, N at 1.2 Å, Ti at 2.3 Å"], "other_endings": [], "bonding": "shortest distance across 2.49 Å (Ti–Si, the film's atom first); contacts within 1.17 times their covalent radii and 0.7 Å of both atoms' shortest: Ti–Si 19.6 per nm² at 2.49–3.16 Å, Ti–Y 7.1 per nm² at 3.03–3.19 Å", "structure": {"cell_A": [[-7.951, 0.0, 0.0], [-3.975, -7.044, 0.0], [0.0, 0.0, 38.4]], "symbols": "Y Si Si Y Si Si Y Si Si Y Si Si Y Si Si Y Si Si Y Si Si Y Si Si Y Si Si Y Si Si Y Si Si Y Si Si Al Ti N Ti Al Ti N Ti Al Ti N Ti Al Ti N Ti Al Ti N Ti Al Ti N Ti Al Ti N Ti Al Ti N Ti Al Ti N Ti Al Ti N Ti Al Ti N Ti Al Ti N Ti Al Ti N Ti Al Ti N Ti", "substrate_atoms": 36, "positions_from_the_learned_potential_A": [[-7.96, -3.51, 7.66], [-5.96, -5.81, 7.39], [-5.97, -1.22, 7.39], [-7.95, -7.04, 9.45], [-5.97, -2.31, 9.48], [-5.97, -4.72, 9.47], [-7.95, -3.52, 11.5], [-5.96, -5.88, 11.49], [-5.96, -1.16, 11.49], [-7.95, -7.04, 13.5], [-5.96, -2.36, 13.5], [-5.96, -4.69, 13.5], [-7.91, -3.5, 15.52], [-5.95, -5.88, 15.51], [-5.95, -1.14, 15.49], [-7.99, -6.95, 17.19], [-5.67, -2.28, 17.69], [-6.14, -4.69, 17.71], [-3.98, -3.51, 7.66], [-9.94, -5.81, 7.39], [-1.99, -1.22, 7.39], [-3.98, -7.04, 9.45], [-1.99, -2.31, 9.48], [-9.94, -4.72, 9.47], [-3.98, -3.52, 11.5], [-9.94, -5.88, 11.49], [-1.98, -1.16, 11.49], [-3.97, -7.04, 13.5], [-2.0, -2.35, 13.51], [-9.93, -4.68, 13.5], [-4.02, -3.53, 15.54], [-9.96, -5.71, 15.59], [-2.01, -1.3, 15.59], [-7.96, -0.07, 17.2], [-2.13, -2.1, 17.92], [-10.33, -4.84, 17.89], [-5.74, -5.92, 31.01], [-1.22, -0.55, 28.8], [-2.93, -0.21, 27.65], [-5.77, -5.92, 26.52], [-1.23, -0.55, 24.33], [-5.76, -5.9, 22.12], [-2.95, -0.2, 21.01], [-1.28, -0.59, 19.91], [-5.17, -2.9, 31.01], [-4.63, -4.57, 28.8], [-6.33, -4.24, 27.65], [-5.2, -2.9, 26.52], [-4.64, -4.57, 24.33], [-5.19, -2.91, 22.11], [-6.31, -4.23, 21.01], [-4.59, -4.61, 19.78], [-2.9, -4.91, 31.01], [-10.31, -6.59, 28.8], [-4.06, -6.25, 27.65], [-2.93, -4.91, 26.52], [-10.31, -6.58, 24.33], [-2.94, -4.92, 22.14], [-4.06, -6.25, 21.0], [-10.29, -6.57, 19.85], [-2.33, -1.89, 31.01], [-9.74, -3.57, 28.8], [-3.49, -3.23, 27.65], [-2.36, -1.89, 26.52], [-9.75, -3.57, 24.33], [-2.37, -1.88, 22.16], [-3.5, -3.24, 21.0], [-9.73, -3.57, 19.97], [-8.01, -3.91, 31.01], [-7.47, -5.58, 28.8], [-9.17, -5.24, 27.65], [-8.04, -3.9, 26.52], [-7.48, -5.58, 24.33], [-8.03, -3.9, 22.15], [-9.17, -5.26, 21.04], [-7.46, -5.54, 19.88], [-7.45, -0.89, 31.01], [-6.9, -2.56, 28.8], [-8.6, -2.23, 27.65], [-7.47, -0.88, 26.52], [-6.91, -2.56, 24.33], [-7.46, -0.88, 22.13], [-8.61, -2.21, 21.04], [-6.93, -2.58, 19.84], [-8.58, -6.93, 31.01], [-4.06, -1.56, 28.8], [-5.77, -1.22, 27.65], [-8.61, -6.92, 26.52], [-4.07, -1.55, 24.33], [-8.61, -6.93, 22.13], [-5.78, -1.24, 20.99], [-4.07, -1.58, 19.83]], "relaxed_positions_A": [[-7.96, -3.51, 7.66], [-5.96, -5.81, 7.39], [-5.97, -1.22, 7.39], [-7.95, -7.04, 9.45], [-5.97, -2.31, 9.48], [-5.97, -4.72, 9.47], [-7.95, -3.52, 11.5], [-5.96, -5.88, 11.49], [-5.96, -1.16, 11.49], [-7.95, -7.04, 13.47], [-5.95, -2.37, 13.5], [-6.0, -4.69, 13.51], [-7.92, -3.51, 15.54], [-5.95, -5.89, 15.48], [-5.96, -1.15, 15.47], [-7.99, -6.96, 17.15], [-5.73, -2.3, 17.65], [-6.09, -4.74, 17.69], [-3.98, -3.51, 7.66], [-9.94, -5.81, 7.39], [-1.99, -1.22, 7.39], [-3.98, -7.04, 9.45], [-1.99, -2.31, 9.48], [-9.94, -4.72, 9.47], [-3.98, -3.52, 11.5], [-9.94, -5.88, 11.49], [-1.98, -1.16, 11.49], [-3.97, -7.04, 13.46], [-1.99, -2.36, 13.51], [-9.94, -4.67, 13.5], [-4.02, -3.53, 15.52], [-9.97, -5.72, 15.57], [-1.99, -1.29, 15.57], [-7.95, -0.07, 17.16], [-2.19, -2.08, 17.87], [-10.25, -4.87, 17.84], [-5.73, -5.9, 31.01], [-1.21, -0.53, 28.8], [-2.92, -0.19, 27.65], [-5.76, -5.89, 26.52], [-1.22, -0.53, 24.33], [-5.75, -5.89, 22.11], [-2.94, -0.19, 20.96], [-1.26, -0.59, 19.86], [-5.16, -2.88, 31.01], [-4.62, -4.55, 28.8], [-6.32, -4.22, 27.65], [-5.19, -2.88, 26.52], [-4.63, -4.55, 24.33], [-5.18, -2.88, 22.11], [-6.29, -4.22, 20.99], [-4.58, -4.59, 19.77], [-2.89, -4.89, 31.01], [-10.3, -6.57, 28.8], [-4.05, -6.23, 27.65], [-2.92, -4.89, 26.52], [-10.3, -6.56, 24.33], [-2.92, -4.9, 22.13], [-4.05, -6.24, 20.96], [-10.27, -6.57, 19.82], [-2.32, -1.87, 31.01], [-9.73, -3.55, 28.8], [-3.48, -3.21, 27.65], [-2.35, -1.87, 26.52], [-9.74, -3.54, 24.33], [-2.36, -1.87, 22.14], [-3.47, -3.23, 20.96], [-9.7, -3.56, 19.9], [-8.0, -3.89, 31.01], [-7.46, -5.56, 28.8], [-9.16, -5.22, 27.65], [-8.03, -3.88, 26.52], [-7.47, -5.56, 24.33], [-8.01, -3.89, 22.13], [-9.16, -5.24, 21.0], [-7.46, -5.53, 19.84], [-7.44, -0.87, 31.01], [-6.89, -2.54, 28.8], [-8.59, -2.2, 27.65], [-7.46, -0.86, 26.52], [-6.9, -2.54, 24.33], [-7.45, -0.86, 22.11], [-8.6, -2.19, 21.01], [-6.91, -2.57, 19.83], [-8.57, -6.9, 31.01], [-4.05, -1.54, 28.8], [-5.76, -1.2, 27.65], [-8.6, -6.9, 26.52], [-4.06, -1.53, 24.33], [-8.59, -6.91, 22.11], [-5.77, -1.23, 20.95], [-4.07, -1.57, 19.81]], "largest_force_eV_per_A": 0.048}, "run_times": ["structure search with the learned potential PET-MAD and D3 (92 atoms): 110 s on 16 vCPUs (Intel Xeon).", "r²SCAN+rVV10 relaxation of a slab in our DFT code, 3 runs (36 to 92 atoms): 54 to 156 s each on 16 vCPUs (Intel Xeon).", "r²SCAN+rVV10 single point of a slab in our DFT code, 3 runs (36 to 92 atoms): 43 to 300 s each on 16 vCPUs (Intel Xeon)."]}